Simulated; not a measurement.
{"formula": "Ga4Al2O9", "space_group": "P-3c1", "property": "dielectric response", "method": {"name": "r²SCAN perturbation theory, at 0 K", "program": "dft", "known_error": "In our tests against measurements, in r²SCAN, electronic permittivities of main-group and closed-shell compounds were typically 4% too high (65 crystals), and static ones under 20 were 4% off (85, mostly measured at room temperature)."}, "notes": ["The indices and the reflectance, at normal incidence, hold well below the gap and above the vibrations, and the polarisability is by Clausius and Mossotti's relation. A single permittivity is a mean over directions, and the single index and the reflectance follow from the mean electronic permittivity. The principal indices are listed lowest first, and the birefringence is their spread.", "Tensors have x along a and y in the plane of a and b, and a Born tensor is that of the atom at its site's listed position, with a row for each direction of the field. An element's sites are numbered in the structure's order.", "The listed frequencies are harmonic, at Γ and transverse, with each degenerate set given once. Stability away from Γ wasn't calculated.", "The remaining notes are on the crystal's structure and ground state.", "The gap in r²SCAN is typically 20 to 30% too narrow, by our tests."], "structure": {"cell": {"a": 4.91, "c": 13.298}, "sites": [["Ga", "4d", "1/3", "2/3", 0.0228], ["Ga", "4d", "1/3", "2/3", 0.3121], ["Al", "4c", 0, 0, 0.1482], ["O", "6f", 0.2948, 0, 0.25], ["O", "12g", 0.0287, 0.3517, 0.9153]], "relaxed_in": "r²SCAN", "starting_structure": "a calculated one from the Alexandria database"}, "values": {"static_permittivity": 12.7, "electronic_permittivity": 3.66, "ionic_permittivity": 9.05, "refractive_index": 1.91, "principal_refractive_indices": [1.897, 1.922, 1.922], "birefringence": 0.025, "reflectance_below_the_gap": 0.098, "electronic_polarisability_Å3_per_formula_unit": 15.6, "static_permittivity_tensor": [[11.2, 0, 0], [0, 11.2, 0], [0, 0, 15.7]], "electronic_permittivity_tensor": [[3.69, 0, 0], [0, 3.69, 0], [0, 0, 3.6]], "born_charges_e": [{"site": "Ga1", "mean": 3.19, "tensor": [[3.25, -0.08, 0], [0.08, 3.25, 0], [0, 0, 3.05]]}, {"site": "Ga2", "mean": 3.26, "tensor": [[3.22, -0.01, 0], [0.01, 3.22, 0], [0, 0, 3.33]]}, {"site": "Al", "mean": 3.09, "tensor": [[3.1, 0.05, 0], [-0.05, 3.1, 0], [0, 0, 3.07]]}, {"site": "O1", "mean": -2.14, "tensor": [[-2.2, 0, 0], [0, -2.07, 0.37], [0, 0.49, -2.16]]}, {"site": "O2", "mean": -2.11, "tensor": [[-2.1, -0.14, 0.3], [-0.12, -2.15, -0.13], [0.4, -0.21, -2.07]]}], "infrared_active_frequencies_cm-1": [107, 177, 213, 248, 297, 319, 338, 371, 378, 401, 424, 466, 489, 502, 523, 555, 590, 614, 618, 688, 721], "permittivity_that_each_adds": [0.0, 0.04, 1.03, 0.0, 1.5, 0.62, 1.7, 1.08, 0.02, 0.53, 0.03, 0.07, 0.0, 0.0, 1.87, 0.42, 0.12, 0.0, 0.0, 0.0, 0.0], "other_optical_frequencies_cm-1": [99, 163, 166, 177, 204, 207, 247, 259, 262, 271, 292, 336, 342, 351, 379, 415, 420, 437, 452, 477, 489, 491, 497, 508, 518, 586, 599, 609, 622, 654, 657, 673, 706, 718, 745, 748, 756], "highest_polar_longitudinal_frequency_cm-1": 780}, "ground_state": {"method": "r²SCAN", "program": "dft", "energy_above_hull_meV_per_atom": 20, "magnetic_order": "none"}, "notes_on_the_results": {"notes": ["Of the 9.05 that the ions add to the mean permittivity, 1.87 comes from the vibration at 523 cm⁻¹ (kinetic energy 59% O and 41% Al), 1.70 from that at 338 cm⁻¹ (69% O and 25% Ga) and 1.50 from that at 297 cm⁻¹ (64% Ga and 34% O). The lowest vibration that adds 0.1 or more is at 213 cm⁻¹ (50% Ga, 28% Al and 22% O), and adds 1.03. The polar vibrations' mean frequency, weighted by what each adds and taken over inverse squares, is 333 cm⁻¹.", "The lowest optical vibration's kinetic energy is 63% Ga, 26% O and 11% Al, and the highest one's 72% O and 21% Al.", "The structure's symmetry forbids piezoelectricity."]}, "run_times": {"this_property": ["r²SCAN DFPT Γ-point phonons, permittivity and Born charges with their ground state (30 atoms, 50 k-points, further k-points of its own for the field's response): 3.2 min on 4 vCPUs (Intel Xeon 6975P-C)."]}}